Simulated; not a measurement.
{"material": "amorphous MgAl₂O₄", "defect": "Cr in place of Mg", "method": "These results are calculated by density functional theory, in the hybrid HSE06 unless a key names another functional. The film is modelled by 6 periodic cells, with no surface, which were chosen from 8 for a low energy and a wide gap. First the learned potential PET-MAD-S 1.6 quenched them from the melt at about 60 K/ps, with springs to keep hot anions from pairing. r²SCAN then aged each by keeping whichever of over 100 local disturbances lowered it, and r²SCAN+rVV10 relaxed it to zero stress. Plain r²SCAN then relaxed its atoms once more. Each site is a random Mg atom of a cell. The film only relaxes about the defect, and isn't melted or annealed with it, so an impurity that was there during growth may be bonded otherwise. Our plane-wave PAW DFT code relaxed each charge at fixed volume and spin, first in r²SCAN (500 eV) from distorted starts and from the neighbouring charges' structures, and then in HSE06 (450 eV) from the best of those, and at some sites also from the bond that two holes make in the cell with nothing added, at the k-point (¼, ¼, ¼), with Γ too for the band edges. Spin–orbit coupling and zero-point motion are left out. Charged cells have Kumagai and Oba's correction, and vertical levels that of Gake et al., both in our own code, with the film's dielectric constants from perturbation theory in r²SCAN, at Γ in one to three of its cells. A carrier that is trapped away from the defect gets a point charge of its own, even in a neutral cell. Where such a neutral has one pair and no spin, the defect's point charge is shifted by the dipole of the ions' moves. With a distant carrier the correction is rough, and can be off by more than the error stated below.", "known_error": "In our tests, mostly on vacancies, H and main-group guests in oxides and nitrides, a site's thermodynamic level in HSE06 moved by 0.05 eV in VASP at the same structures (root mean square), by 0.2 in a cell four times as large, and by 0.2 with 60% more starts, which moved a mean of six sites by 0.1. Most hardly moved, and a few by 1 eV or more. Those starts moved HSE06's vertical levels by 0.4 eV, and formation energies in both HSE06 and r²SCAN by 0.2, apart from two sites in Si₃N₄. Where we compared them, HSE06's gaps of such cells lay from about 1.5 eV under measured ones (SiO₂ and AlN) to about 1 over (Nb₂O₅), so whether a level near an edge is in a real film's gap isn't settled.", "check_against_measurements": "In HSE06, eleven vertical levels in amorphous oxides were 0.9 eV from measured absorption, photoemission and detrapping energies (root mean square), which misses our bar of 0.6, though an absorption also has the attraction that these leave out. The error in a change was 1.2 eV, against 2.1 for predicting none. HSE06's thermodynamic levels in two silicate glasses failed against redox potentials in melts: under 80% of pairs were in order, and changes were worse than predicting none. A melt compensates each charge and these cells don't, and the errors follow the defect's charge, by about 1 eV for each unit.", "definitions": "A level is the Fermi level at which two relaxed charges are equal in energy, whatever barrier lies between them. A vertical level keeps the atoms of its first charge, and has no attraction between electron and hole. Each method's edges are its own highest filled and lowest empty levels of the same cell with nothing added. They can be tail states, and they and the film's own traps can lie on the miscoordinated atoms that a fast quench leaves. U is the level at which a charge gains an electron less that at which it loses one. It is given only at sites where every carrier is on or beside the defect, and the spin on the Cr changes in both steps with no bond between anions made or broken, so its mean needn't be the difference of the mean levels. A carrier counts as spread if under about half of it lies in a sphere of 15 atoms' volume. So small a cell can't hold a shallow, hydrogen-like state. A state with no unpaired electron is spin-restricted. Each method has its own state of each charge, which is the lowest that it found before any correction, except that one with a spread carrier has to be 0.7 eV lower to count, and one with a carrier trapped elsewhere 0.5 eV. Charges that weren't tried can be lower, as the film itself can trap further carriers. A bond is any contact within 0.45 Å of the covalent radii's sum that no third atom bridges at over 80°. But two cations, or two anions, that have two N or O neighbours in common count as bonded only if they share a filled orbital near the gap. Formation energies have the Fermi level at the method's own valence edge, and exchange atoms with bcc Cr and hcp Mg. They leave out what the glass itself gained, where undoing the defect shows a gain. If the Cr held all the change, its formal valence would be the charge plus 2.", "charges_tried": ["+3", "+2", "+1", "0", "−1"], "charges_left_out_as_too_large_for_the_cell": ["+4"], "sites": 6, "levels": [{"charges": "+3/+2", "above_valence_edge_in_hse06_ev": {"mean": 0.1, "standard_deviation": 0.65, "sites": 6}, "below_conduction_edge_in_hse06_ev": {"mean": 5.07, "standard_deviation": 0.73, "sites": 6}, "above_valence_edge_by_site_in_hse06_ev": [-0.25, -0.52, -0.38, 1.12, 0.64, 0.01], "above_valence_edge_where_all_carriers_are_on_or_beside_the_defect_in_hse06_ev": {"mean": -0.1, "standard_deviation": 0.46, "sites": 5}, "above_valence_edge_in_r2scan_ev": {"mean": -0.6, "standard_deviation": 0.22, "sites": 6}, "notes_on_hse06": ["At 3 of the 6 sites it lies below the valence edge, so charge +3 is at best metastable.", "At 1 of the 6 sites a carrier lies mainly on the film's atoms beyond the defect's first neighbours at charge +3, in a trap that the film has anyway or that the defect made."]}, {"charges": "+2/+1", "above_valence_edge_in_hse06_ev": {"mean": 0.95, "standard_deviation": 0.47, "sites": 6}, "below_conduction_edge_in_hse06_ev": {"mean": 4.23, "standard_deviation": 0.36, "sites": 6}, "above_valence_edge_by_site_in_hse06_ev": [1.45, 1.4, 0.95, 0.16, 0.88, 0.85], "above_valence_edge_in_r2scan_ev": {"mean": 0.49, "standard_deviation": 0.46, "sites": 6}}, {"charges": "+1/0", "above_valence_edge_in_hse06_ev": {"mean": 2.82, "standard_deviation": 0.54, "sites": 6}, "below_conduction_edge_in_hse06_ev": {"mean": 2.36, "standard_deviation": 0.55, "sites": 6}, "above_valence_edge_by_site_in_hse06_ev": [3.36, 2.73, 2.77, 2.12, 2.4, 3.53], "above_valence_edge_in_r2scan_ev": {"mean": 2.29, "standard_deviation": 0.57, "sites": 6}}, {"charges": "0/−1", "above_valence_edge_in_hse06_ev": {"mean": 5.24, "standard_deviation": 0.26, "sites": 6}, "below_conduction_edge_in_hse06_ev": {"mean": -0.07, "standard_deviation": 0.31, "sites": 6}, "above_valence_edge_by_site_in_hse06_ev": [5.57, 4.82, 5.19, 5.16, 5.43, 5.27], "above_valence_edge_where_all_carriers_are_on_or_beside_the_defect_in_hse06_ev": {"mean": 5.23, "standard_deviation": 0.29, "sites": 5}, "above_valence_edge_in_r2scan_ev": {"mean": 4.26, "standard_deviation": 0.25, "sites": 6}, "notes_on_hse06": ["At 5 of the 6 sites it lies above the conduction edge, so charge −1 is at best metastable.", "At 1 of the 6 sites a carrier lies mainly on the film's atoms beyond the defect's first neighbours at charge −1, in a trap that the film has anyway or that the defect made."]}, {"charges": "+3/+1", "above_valence_edge_in_hse06_ev": {"mean": 0.53, "standard_deviation": 0.17, "sites": 6}, "below_conduction_edge_in_hse06_ev": {"mean": 4.65, "standard_deviation": 0.22, "sites": 6}, "above_valence_edge_by_site_in_hse06_ev": [0.6, 0.44, 0.29, 0.64, 0.76, 0.43], "above_valence_edge_where_all_carriers_are_on_or_beside_the_defect_in_hse06_ev": {"mean": 0.5, "standard_deviation": 0.18, "sites": 5}, "above_valence_edge_in_r2scan_ev": {"mean": -0.05, "standard_deviation": 0.17, "sites": 6}, "notes_on_hse06": ["At 1 of the 6 sites a carrier lies mainly on the film's atoms beyond the defect's first neighbours at charge +3, in a trap that the film has anyway or that the defect made."]}], "vertical_levels": [{"from_charge": "+3", "to_charge": "+2", "above_valence_edge_in_hse06_ev": {"mean": 1.67, "standard_deviation": 1.08, "sites": 5}, "below_conduction_edge_in_hse06_ev": {"mean": 3.53, "standard_deviation": 1.13, "sites": 5}, "above_valence_edge_by_site_in_hse06_ev": [0.94, 1.32, 1.01, null, 3.55, 1.51], "notes_on_hse06": ["At 1 of the 6 sites there is no value, as a carrier lay away from the defect, the orbital nearest the gap wasn't the defect's, the changed state wasn't found on it, or a calculation failed. Any mean leaves such sites out."]}, {"from_charge": "+2", "to_charge": "+3", "above_valence_edge_in_hse06_ev": {"mean": -1.48, "sites": 1}, "below_conduction_edge_in_hse06_ev": {"mean": 6.48, "sites": 1}, "above_valence_edge_by_site_in_hse06_ev": [null, null, null, null, null, -1.48], "notes_on_hse06": ["At 5 of the 6 sites there is no value, as a carrier lay away from the defect, the orbital nearest the gap wasn't the defect's, the changed state wasn't found on it, or a calculation failed. Any mean leaves such sites out.", "At 1 of the 6 sites it lies within the valence band."]}, {"from_charge": "+2", "to_charge": "+1", "above_valence_edge_in_hse06_ev": {"mean": 2.59, "standard_deviation": 0.58, "sites": 6}, "below_conduction_edge_in_hse06_ev": {"mean": 2.59, "standard_deviation": 0.48, "sites": 6}, "above_valence_edge_by_site_in_hse06_ev": [3.08, 3.3, 2.53, 1.66, 2.32, 2.63]}, {"from_charge": "+1", "to_charge": "+2", "above_valence_edge_in_hse06_ev": {"mean": -0.54, "standard_deviation": 0.29, "sites": 5}, "below_conduction_edge_in_hse06_ev": {"mean": 5.73, "standard_deviation": 0.22, "sites": 5}, "above_valence_edge_by_site_in_hse06_ev": [-0.13, -0.37, -0.68, null, -0.9, -0.6], "notes_on_hse06": ["At 5 of the 6 sites it lies within the valence band.", "At 1 of the 6 sites there is no value, as a carrier lay away from the defect, the orbital nearest the gap wasn't the defect's, the changed state wasn't found on it, or a calculation failed. Any mean leaves such sites out."]}, {"from_charge": "+1", "to_charge": "0", "above_valence_edge_in_hse06_ev": {"mean": 4.46, "standard_deviation": 0.67, "sites": 5}, "below_conduction_edge_in_hse06_ev": {"mean": 0.75, "standard_deviation": 0.59, "sites": 5}, "above_valence_edge_by_site_in_hse06_ev": [5.56, 4.34, 4.52, 3.81, 4.08, null], "notes_on_hse06": ["At 1 of the 6 sites it lies within the conduction band.", "At 1 of the 6 sites there is no value, as a carrier lay away from the defect, the orbital nearest the gap wasn't the defect's, the changed state wasn't found on it, or a calculation failed. Any mean leaves such sites out."]}, {"from_charge": "0", "to_charge": "+1", "above_valence_edge_in_hse06_ev": {"mean": 0.96, "standard_deviation": 0.52, "sites": 6}, "below_conduction_edge_in_hse06_ev": {"mean": 4.21, "standard_deviation": 0.5, "sites": 6}, "above_valence_edge_by_site_in_hse06_ev": [1.49, 1.12, 0.48, 0.41, 0.68, 1.62]}, {"from_charge": "−1", "to_charge": "0", "above_valence_edge_in_hse06_ev": {"mean": 3.43, "standard_deviation": 0.18, "sites": 4}, "below_conduction_edge_in_hse06_ev": {"mean": 1.75, "standard_deviation": 0.25, "sites": 4}, "above_valence_edge_by_site_in_hse06_ev": [null, 3.26, 3.5, 3.3, 3.65, null], "notes_on_hse06": ["At 2 of the 6 sites there is no value, as a carrier lay away from the defect, the orbital nearest the gap wasn't the defect's, the changed state wasn't found on it, or a calculation failed. Any mean leaves such sites out."]}], "u_by_charge_in_hse06_ev": {"+2": {"mean": 1.45, "standard_deviation": 0.47, "sites": 4}, "+1": {"mean": 1.87, "standard_deviation": 0.46, "sites": 6}, "0": {"mean": 2.56, "standard_deviation": 0.45, "sites": 5}}, "states_in_hse06": [{"charge": "+3", "sites_by_where_its_carriers_lie": {"on or beside the defect": 5, "some trapped elsewhere in the film": 1}, "sites_where_it_is_the_lowest_of_the_charges_tried_somewhere_in_the_gap": 3, "sites_by_unpaired_electrons": {"1": 4, "3": 2}, "sites_by_element_with_most_spin": {"Cr": 6}, "sites_with_a_new_bond_between_anions": {"O–O": 2}, "the_guests_spin_and_bonds_are_of": "the 5 of these sites with no carrier elsewhere", "spin_on_the_added_Cr_where_the_state_has_unpaired_electrons": {"mean": 1.45, "standard_deviation": 0.77, "sites": 5}, "bonds_of_the_added_Cr": {"O": {"mean_number": 5.0, "mean_length_angstrom": 1.84}}, "formation_energy_in_r2scan_ev": {"mean": 0.45, "standard_deviation": 0.75, "sites": 6}}, {"charge": "+2", "sites_by_where_its_carriers_lie": {"on or beside the defect": 6}, "sites_where_it_is_the_lowest_of_the_charges_tried_somewhere_in_the_gap": 5, "sites_by_unpaired_electrons": {"2": 6}, "sites_by_element_with_most_spin": {"Cr": 6}, "spin_on_the_added_Cr_where_the_state_has_unpaired_electrons": {"mean": 1.99, "standard_deviation": 0.06, "sites": 6}, "bonds_of_the_added_Cr": {"O": {"mean_number": 5.2, "mean_length_angstrom": 1.92}}, "formation_energy_in_r2scan_ev": {"mean": -0.15, "standard_deviation": 0.79, "sites": 6}}, {"charge": "+1", "sites_by_where_its_carriers_lie": {"on or beside the defect": 6}, "sites_where_it_is_the_lowest_of_the_charges_tried_somewhere_in_the_gap": 6, "sites_by_unpaired_electrons": {"3": 6}, "sites_by_element_with_most_spin": {"Cr": 6}, "spin_on_the_added_Cr_where_the_state_has_unpaired_electrons": {"mean": 2.82, "standard_deviation": 0.03, "sites": 6}, "bonds_of_the_added_Cr": {"O": {"mean_number": 5.2, "mean_length_angstrom": 2.0}}, "formation_energy_in_r2scan_ev": {"mean": 0.34, "standard_deviation": 0.55, "sites": 6}}, {"charge": "0", "sites_by_where_its_carriers_lie": {"on or beside the defect": 6}, "sites_where_it_is_the_lowest_of_the_charges_tried_somewhere_in_the_gap": 6, "sites_by_unpaired_electrons": {"4": 6}, "sites_by_element_with_most_spin": {"Cr": 6}, "spin_on_the_added_Cr_where_the_state_has_unpaired_electrons": {"mean": 3.7, "standard_deviation": 0.02, "sites": 6}, "bonds_of_the_added_Cr": {"O": {"mean_number": 4.2, "mean_length_angstrom": 2.06}}, "formation_energy_in_r2scan_ev": {"mean": 2.63, "standard_deviation": 0.32, "sites": 6}}, {"charge": "−1", "sites_by_where_its_carriers_lie": {"on or beside the defect": 5, "some trapped elsewhere in the film": 1}, "sites_where_it_is_the_lowest_of_the_charges_tried_somewhere_in_the_gap": 1, "sites_by_unpaired_electrons": {"3": 3, "5": 3}, "sites_by_element_with_most_spin": {"Cr": 6}, "the_guests_spin_and_bonds_are_of": "the 5 of these sites with no carrier elsewhere", "spin_on_the_added_Cr_where_the_state_has_unpaired_electrons": {"mean": 3.96, "standard_deviation": 0.55, "sites": 5}, "bonds_of_the_added_Cr": {"O": {"mean_number": 3.6, "mean_length_angstrom": 2.1}, "Mg": {"mean_number": 0.2, "mean_length_angstrom": 2.96}}, "formation_energy_in_r2scan_ev": {"mean": 6.89, "standard_deviation": 0.22, "sites": 6}}], "film": {"cells": 6, "atoms_in_a_cell": {"Al": 30, "Mg": 15, "O": 60}, "atoms_of_all_its_cells_by_number_of_bonds_in_r2scan": {"Al": {"4": 115, "5": 57, "6": 8}, "Mg": {"4": 20, "5": 57, "6": 13}, "O": {"2": 4, "3": 202, "4": 148, "5": 6}}, "density_in_r2scan_rvv10_g_per_cm3": 3.08, "static_dielectric_constant_in_r2scan": 8.49, "electronic_dielectric_constant_in_r2scan": 2.8, "gap_in_hse06_ev": 5.17, "gap_in_r2scan_ev": 4.1, "cells_found_to_trap_one_hole_stably_with_nothing_added_in_hse06": "6 of 6", "level_of_that_hole_above_valence_edge_in_hse06_ev": {"mean": 0.69, "standard_deviation": 0.19, "sites": 6}, "cells_found_to_trap_one_electron_stably_with_nothing_added_in_hse06": "1 of 6"}, "run_times": ["a batch of r²SCAN relaxations in our DFT code, 129 runs (105 atoms): 10 to 782 s each on 16 vCPUs (AMD EPYC, Intel Xeon).", "a batch of r²SCAN single points in our DFT code, 6 runs (105 atoms): 8 to 11 s each on 16 vCPUs (AMD EPYC).", "a batch of HSE06 relaxations in our DFT code, 43 runs (105 atoms): 48 to 1,318 s each on 16 vCPUs (AMD EPYC).", "a batch of HSE06 single points in our DFT code, 12 runs (105 atoms): 19 to 1,146 s each on 16 vCPUs (AMD EPYC).", "a further HSE06 relaxation in our DFT code, 2 runs (105 atoms): 248 to 398 s each on 16 vCPUs (Intel Xeon).", "a further HSE06 relaxation in our DFT code, 2 runs (105 atoms): 620 to 1,221 s each on 8 vCPUs (Intel Xeon).", "a further r²SCAN relaxation in our DFT code (105 atoms): 104 s on 16 vCPUs (Intel Xeon).", "a further r²SCAN relaxation in our DFT code, 2 runs (105 atoms): 283 to 370 s each on 8 vCPUs (Intel Xeon)."]}